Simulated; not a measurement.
{"formula": "CaLaMnCrO6", "space_group": "Pc", "property": "infrared spectrum", "method": {"name": "r²SCAN+U (U = 1.7 eV on Mn and 1 eV on Cr), from the harmonic vibrations at Γ and the Born charges, with those charges from Berry phases, and with the electronic permittivity in HSE06", "program": "dft", "known_error": "In our tests of r²SCAN on 200 measured infrared and Raman lines of 41 crystals, half of the frequencies were within 1.6% and nine in ten within 7%, soft ones worst, but no intensity was compared with a measurement; none of those tests was on a magnet."}, "notes": ["In our tests HSE06's electronic permittivity was 5% below the measured one in MnO, and 7 to 25% below PBEsol+U's in four oxides.", "By symmetry, the optical modes are 28A′ + 29A″, seen in both Raman and infrared spectra.", "Only a few kinds of bond are examined in naming a mode's motion, so it may also stretch others.", "The lines are at their harmonic, transverse frequencies. Stability away from Γ wasn't calculated. Intensities are areas, averaged over directions and for a mole of the formula as it's written. A relative one has the largest as 100. Brackets give the direction of the field that is absorbed. Only the main shares of the kinetic energy are given.", "The remaining notes are on the crystal's structure and ground state.", "In our tests on oxides, the gap in r²SCAN with a U missed measured ones by 0.5 eV on average, and was about as often too wide as too narrow.", "r²SCAN+U can choose the wrong magnetic order, or give one to a crystal that really has none."], "caution": "Some of these results are doubtful; see the notes after them.", "structure": {"cell": {"a": 5.394, "b": 5.393, "c": 9.325, "beta": 125.25}, "sites": [["Ca", "2a", 0, 0.2159, 0], ["La", "2a", 0.4893, 0.2708, 0.4999], ["Mn", "2a", 0.2432, 0.2505, 0.7503], ["Cr", "2a", 0.7423, 0.2512, 0.2494], ["O", "2a", 0.0563, 0.0229, 0.281], ["O", "2a", 0.4163, 0.4718, 0.2129], ["O", "2a", 0.4834, 0.0313, 0.7189], ["O", "2a", 0.5579, 0.2579, 0.9945], ["O", "2a", 0.9393, 0.2373, 0.505], ["O", "2a", 1.0018, 0.4616, 0.7867]], "relaxed_in": "r²SCAN+U (U = 1.7 eV on Mn and 1 eV on Cr)", "starting_structure": "a calculated one from the Alexandria database"}, "values": {"infrared_active_lines": 57, "strongest_line_cm-1": 553, "its_intensity_km_per_mol": 1495, "total_intensity_km_per_mol": 12804, "highest_polar_longitudinal_frequency_cm-1": 759, "lines": [{"frequency_cm-1": 98, "symmetry": "A′ (⊥ b)", "relative_intensity": 0, "raman_active": true, "kinetic_energy": "La 76%, O 16%"}, {"frequency_cm-1": 108, "symmetry": "A″ (∥ b)", "relative_intensity": 0, "raman_active": true, "kinetic_energy": "La 63%, Ca 17%, O 17%"}, {"frequency_cm-1": 115, "symmetry": "A″ (∥ b)", "relative_intensity": 0, "raman_active": true, "kinetic_energy": "La 89%"}, {"frequency_cm-1": 137, "symmetry": "A′ (⊥ b)", "relative_intensity": 0, "raman_active": true, "kinetic_energy": "O 64%, La 20%"}, {"frequency_cm-1": 148, "symmetry": "A″ (∥ b)", "relative_intensity": 1, "raman_active": true, "kinetic_energy": "O 81%"}, {"frequency_cm-1": 151, "symmetry": "A″ (∥ b)", "relative_intensity": 3, "raman_active": true, "kinetic_energy": "O 77%"}, {"frequency_cm-1": 167, "symmetry": "A′ (⊥ b)", "relative_intensity": 2, "raman_active": true, "kinetic_energy": "Ca 74%"}, {"frequency_cm-1": 169, "symmetry": "A′ (⊥ b)", "relative_intensity": 12, "raman_active": true, "kinetic_energy": "La 60%"}, {"frequency_cm-1": 169, "symmetry": "A″ (∥ b)", "relative_intensity": 14, "raman_active": true, "kinetic_energy": "La 45%, O 41%"}, {"frequency_cm-1": 179, "symmetry": "A″ (∥ b)", "relative_intensity": 3, "raman_active": true, "kinetic_energy": "Ca 84%"}, {"frequency_cm-1": 180, "symmetry": "A′ (⊥ b)", "relative_intensity": 21, "raman_active": true, "kinetic_energy": "La 50%, O 27%"}, {"frequency_cm-1": 183, "symmetry": "A′ (⊥ b)", "relative_intensity": 15, "raman_active": true, "kinetic_energy": "O 40%, Ca 32%"}, {"frequency_cm-1": 191, "symmetry": "A″ (∥ b)", "relative_intensity": 0, "raman_active": true, "kinetic_energy": "O 40%, Mn 24%, Cr 23%"}, {"frequency_cm-1": 205, "symmetry": "A′ (⊥ b)", "relative_intensity": 10, "raman_active": true, "kinetic_energy": "Ca 42%, Mn 21%, Cr 19%"}, {"frequency_cm-1": 210, "symmetry": "A″ (∥ b)", "relative_intensity": 17, "raman_active": true, "kinetic_energy": "Ca 80%"}, {"frequency_cm-1": 224, "symmetry": "A″ (∥ b)", "relative_intensity": 0, "raman_active": true, "kinetic_energy": "Ca 57%, O 21%, La 15%"}, {"frequency_cm-1": 233, "symmetry": "A′ (⊥ b)", "relative_intensity": 9, "raman_active": true, "kinetic_energy": "Ca 72%, O 20%"}, {"frequency_cm-1": 260, "symmetry": "A″ (∥ b)", "relative_intensity": 0, "raman_active": true, "kinetic_energy": "Mn 52%, O 25%, Cr 23%"}, {"frequency_cm-1": 262, "symmetry": "A′ (⊥ b)", "relative_intensity": 0, "raman_active": true, "kinetic_energy": "O 94%"}, {"frequency_cm-1": 277, "symmetry": "A″ (∥ b)", "relative_intensity": 0, "raman_active": true, "kinetic_energy": "Cr 52%, O 43%"}, {"frequency_cm-1": 282, "symmetry": "A′ (⊥ b)", "relative_intensity": 0, "raman_active": true, "kinetic_energy": "O 85%"}, {"frequency_cm-1": 284, "symmetry": "A′ (⊥ b)", "relative_intensity": 1, "raman_active": true, "kinetic_energy": "O 78%"}, {"frequency_cm-1": 298, "symmetry": "A″ (∥ b)", "relative_intensity": 8, "raman_active": true, "kinetic_energy": "O 74%"}, {"frequency_cm-1": 303, "symmetry": "A″ (∥ b)", "relative_intensity": 0, "raman_active": true, "kinetic_energy": "O 84%"}, {"frequency_cm-1": 321, "symmetry": "A′ (⊥ b)", "relative_intensity": 28, "raman_active": true, "kinetic_energy": "O 75%, Cr 20%"}, {"frequency_cm-1": 333, "symmetry": "A′ (⊥ b)", "relative_intensity": 24, "raman_active": true, "kinetic_energy": "O 63%, Cr 29%"}, {"frequency_cm-1": 336, "symmetry": "A″ (∥ b)", "relative_intensity": 0, "raman_active": true, "kinetic_energy": "O 79%"}, {"frequency_cm-1": 340, "symmetry": "A″ (∥ b)", "relative_intensity": 0, "raman_active": true, "kinetic_energy": "O 53%, Cr 27%"}, {"frequency_cm-1": 346, "symmetry": "A′ (⊥ b)", "relative_intensity": 35, "raman_active": true, "kinetic_energy": "O 76%, Cr 20%"}, {"frequency_cm-1": 349, "symmetry": "A″ (∥ b)", "relative_intensity": 75, "raman_active": true, "kinetic_energy": "Cr 53%, O 43%"}, {"frequency_cm-1": 366, "symmetry": "A′ (⊥ b)", "relative_intensity": 38, "raman_active": true, "kinetic_energy": "O 46%, Cr 41%"}, {"frequency_cm-1": 368, "symmetry": "A′ (⊥ b)", "relative_intensity": 43, "raman_active": true, "kinetic_energy": "O 50%, Cr 40%"}, {"frequency_cm-1": 377, "symmetry": "A″ (∥ b)", "relative_intensity": 7, "raman_active": true, "kinetic_energy": "O 89%"}, {"frequency_cm-1": 382, "symmetry": "A″ (∥ b)", "relative_intensity": 2, "raman_active": true, "kinetic_energy": "O 82%"}, {"frequency_cm-1": 396, "symmetry": "A′ (⊥ b)", "relative_intensity": 0, "raman_active": true, "kinetic_energy": "O 75%"}, {"frequency_cm-1": 404, "symmetry": "A″ (∥ b)", "relative_intensity": 31, "raman_active": true, "kinetic_energy": "Mn 68%, O 17%"}, {"frequency_cm-1": 410, "symmetry": "A′ (⊥ b)", "relative_intensity": 60, "raman_active": true, "kinetic_energy": "Mn 56%, O 35%"}, {"frequency_cm-1": 413, "symmetry": "A′ (⊥ b)", "relative_intensity": 81, "raman_active": true, "kinetic_energy": "Mn 50%, O 41%"}, {"frequency_cm-1": 425, "symmetry": "A″ (∥ b)", "relative_intensity": 0, "raman_active": true, "kinetic_energy": "O 98%"}, {"frequency_cm-1": 441, "symmetry": "A′ (⊥ b)", "relative_intensity": 3, "raman_active": true, "kinetic_energy": "O 90%"}, {"frequency_cm-1": 443, "symmetry": "A′ (⊥ b)", "relative_intensity": 2, "raman_active": true, "kinetic_energy": "O 60%, Mn 26%"}, {"frequency_cm-1": 453, "symmetry": "A′ (⊥ b)", "relative_intensity": 4, "raman_active": true, "kinetic_energy": "O 90%"}, {"frequency_cm-1": 458, "symmetry": "A″ (∥ b)", "relative_intensity": 5, "raman_active": true, "kinetic_energy": "O 52%, Mn 31%"}, {"frequency_cm-1": 484, "symmetry": "A″ (∥ b)", "relative_intensity": 0, "raman_active": true, "kinetic_energy": "O 90%"}, {"frequency_cm-1": 519, "symmetry": "A″ (∥ b)", "relative_intensity": 9, "raman_active": true, "kinetic_energy": "O 87%", "motion": "stretches Cr–O"}, {"frequency_cm-1": 532, "symmetry": "A′ (⊥ b)", "relative_intensity": 4, "raman_active": true, "kinetic_energy": "O 91%", "motion": "stretches Mn–O and Cr–O"}, {"frequency_cm-1": 541, "symmetry": "A″ (∥ b)", "relative_intensity": 61, "raman_active": true, "kinetic_energy": "O 85%", "motion": "stretches Mn–O and Cr–O"}, {"frequency_cm-1": 548, "symmetry": "A″ (∥ b)", "relative_intensity": 38, "raman_active": true, "kinetic_energy": "O 87%", "motion": "stretches Mn–O and Cr–O"}, {"frequency_cm-1": 549, "symmetry": "A″ (∥ b)", "relative_intensity": 5, "raman_active": true, "kinetic_energy": "O 91%", "motion": "stretches Mn–O and Cr–O"}, {"frequency_cm-1": 553, "symmetry": "A′ (⊥ b)", "relative_intensity": 100, "raman_active": true, "kinetic_energy": "O 95%", "motion": "stretches Mn–O and Cr–O"}, {"frequency_cm-1": 565, "symmetry": "A′ (⊥ b)", "relative_intensity": 81, "raman_active": true, "kinetic_energy": "O 96%", "motion": "stretches Mn–O and Cr–O"}, {"frequency_cm-1": 595, "symmetry": "A″ (∥ b)", "relative_intensity": 0, "raman_active": true, "kinetic_energy": "O 100%", "motion": "stretches Cr–O and Mn–O"}, {"frequency_cm-1": 596, "symmetry": "A′ (⊥ b)", "relative_intensity": 0, "raman_active": true, "kinetic_energy": "O 100%", "motion": "stretches Cr–O and Mn–O"}, {"frequency_cm-1": 598, "symmetry": "A′ (⊥ b)", "relative_intensity": 1, "raman_active": true, "kinetic_energy": "O 100%", "motion": "stretches Cr–O and Mn–O"}, {"frequency_cm-1": 704, "symmetry": "A″ (∥ b)", "relative_intensity": 0, "raman_active": true, "kinetic_energy": "O 99%", "motion": "stretches Cr–O and Mn–O"}, {"frequency_cm-1": 736, "symmetry": "A″ (∥ b)", "relative_intensity": 0, "raman_active": true, "kinetic_energy": "O 100%", "motion": "stretches Mn–O and Cr–O"}, {"frequency_cm-1": 758, "symmetry": "A′ (⊥ b)", "relative_intensity": 0, "raman_active": true, "kinetic_energy": "O 100%", "motion": "stretches Mn–O and Cr–O"}]}, "ground_state": {"method": "r²SCAN+U", "program": "dft", "energy_above_hull_meV_per_atom": 0, "magnetic_order": "ferrimagnetic"}, "notes_on_the_results": {"notes": ["The second strongest line, at 565 cm⁻¹, is 81% as strong as the strongest, so a small error could make them change places.", "The Born charges, as means over directions and each element's atoms, are 2.50 for Ca, 4.34 for La, 5.12 for Mn, 4.19 for Cr and −2.69 for O. A line's dipole needn't follow from the mean Born charges, since their principal values run from −4.45 to −1.49 for O."]}, "run_times": {"this_property": ["r²SCAN+U finite-difference Γ-point phonons with their ground state (20 atoms, 72 k-points, spin-polarised): 22 min on 16 vCPUs (Intel Xeon).", "r²SCAN+U single point with Berry-phase polarisation, 61 runs (20 atoms, 144 k-points, spin-polarised): 26 s to 1.8 min each on 16 vCPUs, summing to 59 min.", "HSE06 single point (20 atoms, 24 k-points, spin-polarised): 69 s on 16 vCPUs (Intel Xeon).", "HSE06 DFPT permittivity and Born charges with their ground state (20 atoms, 24 k-points, further k-points of its own for the field's response, spin-polarised): 17 min on 32 vCPUs (Intel Xeon).", "Together these used 31 vCPU-hours."]}}